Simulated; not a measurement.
{"formula": "KNa2NiO2", "space_group": "P2_1/c", "property": "relaxed structure and formation energy", "method": {"name": "r²SCAN", "program": "dft", "known_error": "On oxides and halides in our tests, it missed measured formation enthalpies by 0.07 eV per atom and volumes by 1% on average. Its competing phases and elements may have used one too. Put on one zero, their energies agreed within 0.13 meV per atom in nine of ten, but about one magnetic run in fifty ended in another state."}, "notes": ["A learned potential took the relaxation's first steps, and DFT finished it. No distortion of lower symmetry was looked for, except any that an order of spins or orbitals brings, so the crystal may be unstable against one.", "The hull is built from a list of measured and predicted phases of these elements, in the same method. Most of those were relaxed by a learned potential and then loosely by DFT, which in a few left the potential's cell as it was.", "In our tests the cohesive energies of 22 transition metals missed by 0.4 eV per atom on average, and a compound carries its elements' errors in proportion.", "A label such as Na1 counts that element's sites, in the structure's order.", "r²SCAN can choose the wrong magnetic order, or give one to a crystal that really has none."], "caution": "Some of these results are doubtful; see the notes after them.", "values": {"formation_energy_eV_per_atom": -1.213, "energy_above_hull_meV_per_atom": 21, "cohesive_energy_eV_per_atom": 3.44, "band_gap_eV": 0.92, "gap_is_direct": false, "least_direct_gap_eV": 0.99, "density_g_per_cm3": 2.96, "volume_Å3_per_atom": 16.43, "magnetic_order": "antiferromagnetic", "kind_of_order_is_decided_in_this_method": true, "net_moment_μB_per_formula_unit": 0.0, "dimensions_of_bonding": 3, "is_polar": false, "nearest_neighbours_Å": {"Ni–O": 1.76, "Na–O": 2.35, "K–O": 2.75}, "neighbours": {"K": "4 O at 2.75 to 3.21 Å, 4 Na at 2.99 to 3.22 Å and 4 Ni at 3.13 to 3.21 Å [1 more O at 3.59 Å]", "Na1": "4 O (1 at 2.35 and 3 at 2.37 Å) [NaO₄, with angles of 94 to 155°]", "Na2": "4 O (2 at 2.35, 1 at 2.36 and 1 at 2.39 Å) [NaO₄, with angles of 88 to 144°]", "Ni": "2 O at 1.76 and 1.77 Å (178° apart)", "O1": "1 Ni at 1.76 Å, 4 Na (2 at 2.35, 1 at 2.36 and 1 at 2.37 Å) and 2 K at 2.75 and 3.21 Å", "O2": "1 Ni at 1.77 Å, 4 Na (1 at 2.35, 2 at 2.37 and 1 at 2.39 Å) and 2 K at 3.06 and 3.12 Å"}, "shortest_distances_of_other_pairs_Å": {"Na–Na": 2.87, "Na–Ni": 3.03}, "lowest_mixture_of_other_formulas": [{"formula": "Na2O", "space_group": "Fm-3m", "share_of_atoms": 0.5, "formation_energy_eV_per_atom": -1.356, "structure_is_from": "the Materials Project"}, {"formula": "K2NiO2", "space_group": "I4/mmm", "share_of_atoms": 0.417, "formation_energy_eV_per_atom": -1.336, "structure_is_from": "the Materials Project"}, {"formula": "Ni", "share_of_atoms": 0.083}], "energy_above_that_mixture_meV_per_atom": 21}, "structure": {"cell": {"a": 5.752, "b": 12.409, "c": 6.253, "beta": 117.91}, "sites": [["K", "4e", 0.1227, 0.129, 0.3096], ["Na", "4e", 0.4377, 0.7465, 0.7119], ["Na", "4e", 0.4835, 0.0019, 0.7641], ["Ni", "4e", 0.0026, 0.1233, 0.7611], ["O", "4e", 0.3384, 0.6135, 0.9285], ["O", "4e", 0.3444, 0.1377, 0.9503]], "relaxed_in": "r²SCAN", "before_relaxation": {"source": "a calculated one from the Materials Project", "space_group": "Cmce", "cell": {"a": 6.275, "b": 10.601, "c": 12.451}, "sites": [["K", "8f", 0, 0.187, 0.1295], ["Na", "8d", 0.2713, 0, 0], ["Na", "8e", 0.25, 0.4725, 0.25], ["Ni", "8f", 0, 0.2482, 0.8762], ["O", "8f", 0, 0.0793, 0.8856], ["O", "8f", 0, 0.0824, 0.3633]]}}, "notes_on_the_results": {"notes": ["The crystal's relaxation began in space group Cmce with 24 atoms in the primitive cell, and didn't keep that symmetry.", "Through its 4 O, each Na shares edges with 4 Na, and corners with 4 Na (Na–O–Na 129 to 149°). That count leaves out K and Ni.", "The formation energy is relative to bcc K, bcc Na, ferromagnetic fcc Ni and O₂ molecules.", "Another structure of this formula, one from the Materials Project in space group I4/mmm, lies 3 meV per atom below the crystal, which counts as a tie, and its volume is about 2% smaller.", "Another structure of this formula, one from the Materials Project in space group Cmce, lies 3 meV per atom above the crystal, which counts as a tie, and has nearly the same volume.", "The pattern of the opposed spins is in doubt, since the order that was lowest in rougher runs seems to lack a change of structure by which the ground state gained.", "The band gap is indirect, from the zone-boundary point k = (0.5, 0, 0) to Γ. The least direct gap lies at the zone-boundary point k = (0.5, 0, −0.5). Here k is in the reciprocal axes of the conventional cell.", "Without a U, the gap in r²SCAN of a compound with moments on an open d shell can be several times too narrow."]}, "run_times": {"relaxation_and_ground_state": ["The learned potential PET-OMat, first guess at the structure, which DFT may not use (24 atoms): 8 s on 4 vCPUs (Intel Xeon).", "r²SCAN single point, 5 runs: from 17 s (24 atoms, 75 k-points, light settings) to 80 s (48 atoms, 64 k-points, spin-polarised) on 4 vCPUs, summing to 4.5 min.", "r²SCAN single point, 22 runs (spin-polarised): from 10 s (24 atoms, 75 k-points, light settings) to 3.1 min (48 atoms, 64 k-points) on 16 vCPUs (AMD EPYC), summing to 21 min.", "r²SCAN relaxation (24 atoms, 75 k-points, spin-polarised, 7 steps): 1.7 min on 4 vCPUs (Intel Xeon 6975P-C).", "r²SCAN relaxation, 4 runs (48 atoms, 64 k-points, spin-polarised): from 2.1 min (2 steps) to 4.9 min (8 steps) on 16 vCPUs (AMD EPYC), summing to 15 min.", "r²SCAN single point with band energies, 2 runs (24 atoms, 120 k-points, spin-polarised): 1.9 min (bands at 53 k-points) and 2.6 min (bands at 212 k-points) on 16 vCPUs (AMD EPYC).", "Together these used 11 vCPU-hours."]}}